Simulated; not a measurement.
{"formula": "Zr2Se3", "space_group": "C2/m", "property": "orbital make-up of the electronic states", "method": {"name": "r²SCAN, with Löwdin's projections of the states", "program": "our DFT code", "known_error": "In our tests on 61 crystals, our DFT code and VASP agreed within 0.05 eV on a centre and 1 point on a share nine times in ten, but another choice of orbitals often changes a share by 10 to 60% of itself, and typically moves a centre by 0.1 eV, or by 0.3 for an early metal's d and 0.7 for a metal's p."}, "notes": ["Our DFT code projects the states on free atoms' orbitals, made orthogonal by Löwdin's method, and our own script averages over energy, so counts and shares are approximate.", "A shell's centre is the mean energy of the middle 80% of its filled states, over all its element's atoms, and its marks are the means around their 10% and 90% points. Its count includes its share of the bonds, so a formally empty shell has one too.", "Energies are from the Fermi level, and states are counted down to −17 eV. A shell may have gaps between its marks, so its centre is a mean and needn't be a level. Weight in a distant band can pull a mark far out, and the centre too.", "Densities of states are of both spins, and are converged to about 5%, except beside narrow peaks and in dips. Those at the Fermi level are averaged over about 0.1 eV, so beside a steep edge they take in its tail.", "The rest of the states lies in shells that aren't named, such as most elements' outer s, or in no orbital, as between the atoms. Most metals' empty p shells aren't projected on, so their neighbours' counts and shares take in part of that weight.", "These states are calculated without spin–orbit coupling, which would split Se 4p.", "The remaining notes are on the crystal's structure and ground state.", "The crystal lies 12 meV per atom above another structure of this formula, one built by analogy with a form of Hf₂Se₃, in space group Cc."], "structure": {"cell": {"a": 6.541, "b": 11.31, "c": 6.65, "beta": 109.07}, "sites": [["Zr", "2a", 0, 0, 0], ["Zr", "2d", 0, 0.5, 0.5], ["Zr", "4g", 0, 0.3275, 0], ["Se", "4i", 0.2443, 0, 0.7473], ["Se", "8j", 0.2498, 0.3301, 0.7366]], "relaxed_in": "r²SCAN", "starting_structure": "a calculated one from the Materials Project"}, "values": {"filled_shells": {"Zr 4d": {"electrons_per_atom": 3.0, "centre_eV": null, "lower_mark_eV": null, "upper_mark_eV": -0.3}, "Se 4p": {"electrons_per_atom": 4.5, "centre_eV": -4.19, "lower_mark_eV": -5.7, "upper_mark_eV": -2.6}}, "states_at_the_fermi_level_per_eV_per_atom": 0.5, "mean_states_per_eV_per_atom_in_ranges_from_the_fermi_level": {"−1.5 to 0 eV": 0.27, "−0.3 to 0 eV": 0.51, "0 to 0.3 eV": 0.46, "0 to 1.5 eV": 0.62}, "shares_at_the_fermi_level_percent": {"Zr 4d": 82, "Se 4p": 14, "the rest": 4}, "states_at_the_fermi_level_per_eV_per_atom_of_its_element": {"Zr 4d": 1.03, "Se 4p": 0.12}}, "ground_state": {"method": "r²SCAN", "program": "our DFT code", "energy_above_hull_meV_per_atom": 12, "magnetic_order": "none"}, "notes_on_the_results": {"notes": ["Part of Zr 4d lies far down, among the s bands, which pull its lower mark down to −9.1 eV, and can pull its centre too, which comes out at −3.48 eV, so neither is given as a value.", "Within 1.5 eV of the Fermi level the density of states, per eV and atom and averaged over about 0.1 eV, is highest (1.14) at the upper end of that range. Within 1.5 eV of the Fermi level it is lowest (0.015) at the lower end of that range."]}, "run_times": {"this_property": ["Our DFT code, r²SCAN single point with density of states (10 atoms, 294 k-points, 1,584-point k-mesh for the density of states): 41 s on 16 vCPUs (AMD EPYC)."]}}